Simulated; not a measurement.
{"formula": "Hf2V3Ru", "space_group": "P6_3/mmc", "property": "relaxed structure and formation energy", "method": {"name": "r²SCAN", "program": "dft", "known_error": "On alloys and other crystals with few anions or none in our tests, it missed measured formation enthalpies by 0.05 eV per atom and volumes by 1.5% on average. Its competing phases and elements may have used any of our builds. Put on one zero, their energies agreed within 0.13 meV per atom in nine of ten, but about one magnetic run in fifty ended in another state."}, "notes": ["A learned potential took the relaxation's first steps, and DFT finished it. No distortion of lower symmetry was looked for, except any that an order of spins or orbitals brings, so the crystal may be unstable against one.", "The values with spin–orbit coupling rest on a further run, with no atom moved. All the others leave it out.", "The hull is built from a list of measured and predicted phases of these elements, in the same method. Most of those were relaxed by a learned potential and then loosely by DFT, which in a few left the potential's cell as it was.", "In our tests the cohesive energies of 22 transition metals missed by 0.4 eV per atom on average, and a compound carries its elements' errors in proportion.", "The states at the Fermi level are averaged over about 0.1 eV.", "The formation energy is relative to hcp Hf, bcc V and hcp Ru.", "The relaxed crystal is itself among the listed phases, one from the Materials Project."], "values": {"formation_energy_eV_per_atom": -0.324, "energy_above_hull_meV_per_atom": 9, "cohesive_energy_eV_per_atom": 5.83, "band_gap_eV": 0.0, "states_at_fermi_level_per_eV_per_atom": 0.6, "unenhanced_sommerfeld_coefficient_mJ_per_K2_per_mol_of_atoms": 1.42, "density_g_per_cm3": 10.5, "volume_Å3_per_atom": 16.11, "magnetic_order": "none", "formation_energy_with_spin_orbit_eV_per_atom": -0.328, "band_gap_with_spin_orbit_eV": 0.0, "states_at_fermi_level_with_spin_orbit_per_eV_per_atom": 0.63, "dimensions_of_bonding": 3, "is_polar": false, "nearest_neighbours_Å": {"V–Ru": 2.56, "Hf–V": 2.94}, "neighbours": {"Hf": "9 V (3 at 2.94 and 6 at 3.04 Å), 3 Ru at 3.06 Å and 4 Hf (1 at 3.10 and 3 at 3.17 Å)", "V": "2 Ru at 2.56 Å, 4 V (2 at 2.56 and 2 at 2.66 Å) and 6 Hf (2 at 2.94 and 4 at 3.04 Å) [icosahedron]", "Ru": "6 V at 2.56 Å and 6 Hf at 3.06 Å [icosahedron]"}, "lowest_mixture_of_other_formulas": [{"formula": "V", "share_of_atoms": 0.5}, {"formula": "HfRu", "space_group": "Pm-3m", "share_of_atoms": 0.333, "formation_energy_eV_per_atom": -0.864, "structure_is_from": "the Materials Project"}, {"formula": "Hf", "share_of_atoms": 0.167}], "energy_above_that_mixture_meV_per_atom": -36}, "structure": {"cell": {"a": 5.224, "c": 8.179}, "sites": [["Hf", "4f", "1/3", "2/3", 0.0605], ["V", "6h", 0.8302, 0.6604, 0.25], ["Ru", "2a", 0, 0, 0]], "relaxed_in": "r²SCAN", "before_relaxation": {"source": "a calculated one from the Materials Project", "space_group": "P6_3/mmc", "cell": {"a": 5.22, "c": 8.184}, "sites": [["Hf", "4f", "1/3", "2/3", 0.0606], ["V", "6h", 0.8301, 0.6602, 0.25], ["Ru", "2a", 0, 0, 0]]}}, "notes_on_the_results": {"notes": ["The crystal lies 9 meV per atom above another structure of this formula, one from Alexandria in space group R-3m. That structure has a formation energy of −0.333 eV per atom and 16.1 Å³ per atom, and is listed with 6 atoms in its primitive cell. On its own mesh of k-points, that structure's gap is zero in r²SCAN.", "No lower state came from starting with parallel or opposed spins."]}, "run_times": {"relaxation_and_ground_state": ["r²SCAN single point, 13 runs: from 8 s (12 atoms, 75 k-points, spin-polarised) to 2.6 min (24 atoms, 120 k-points, spin-polarised, light settings) on 4 vCPUs, summing to 11 min.", "r²SCAN relaxation (12 atoms, 245 k-points, 5 steps): 15 s on 4 vCPUs (Intel Xeon 6975P-C).", "r²SCAN single point with band energies (12 atoms, 320 k-points, bands at 125 k-points): 20 s on 4 vCPUs (AMD EPYC 9R45).", "r²SCAN single point with density of states (12 atoms, 144 k-points, 1,152-point k-mesh for the density of states): 39 s on 4 vCPUs (Intel Xeon Platinum 8259CL).", "r²SCAN+SOC single point with density of states (12 atoms, 144 k-points, 1,152-point k-mesh for the density of states): 91 s on 4 vCPUs (Intel Xeon 6975P-C).", "Together these used 55 vCPU-minutes."]}}